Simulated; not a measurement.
{"formula": "KPdF3", "space_group": "Pm-3m", "property": "Bader charges", "method": {"name": "r²SCAN, with Bader's analysis of the density", "program": "our DFT code", "known_error": "In our tests on over 100 crystals, our DFT code's and VASP's mean charges of an element differed by 0.01 e in the median, and by about 0.3 e at most, in perchlorates, where our DFT code's match a calculation with all the electrons."}, "notes": ["A Bader charge is not an oxidation state: in a salt it's usually smaller, and in an alloy it also counts how the atoms share the space.", "Our own script averages the atoms' charges, and gives any maximum of the density on a bond between two like atoms of a non-metal or metalloid to those atoms.", "The remaining notes are on the crystal's structure and ground state.", "A real form can lie above another if it is made at high pressure or temperature. DFT can also misrank two forms, as r²SCAN puts rutile above anatase, and hcp Co above bcc.", "r²SCAN can choose the wrong magnetic order, or give one to a crystal that really has none."], "caution": "The crystal's structure or ground state is in some doubt; see the notes after the results.", "structure": {"cell": {"a": 4.265}, "sites": [["K", "1a", 0, 0, 0], ["Pd", "1b", 0.5, 0.5, 0.5], ["F", "3c", 0, 0.5, 0.5]], "relaxed_in": "r²SCAN", "starting_structure": "a calculated one from the Materials Project"}, "values": {"mean_charges_e": {"K": 0.91, "Pd": 1.28, "F": -0.73}, "mean_basin_volumes_Å3": {"K": 20.0, "Pd": 14.0, "F": 14.5}}, "ground_state": {"method": "r²SCAN", "program": "our DFT code", "energy_above_hull_meV_per_atom": 7, "magnetic_order": "antiferromagnetic"}, "notes_on_the_results": {"notes": ["The remaining notes are on the crystal's structure and ground state.", "The crystal lies 7 meV per atom above another structure of this formula, one from our own calculations in space group Pnma.", "Without a U, the gap in r²SCAN of a compound with moments on an open d shell can be several times too narrow."]}, "run_times": {"this_property": ["Our DFT code, r²SCAN single point with Bader charges (10 atoms, 6×6×6 k-mesh, spin-polarised): 14 s on 4 vCPUs (AMD EPYC)."]}}